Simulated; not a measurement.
{"formula": "Sr3Ni6Sb4As2", "space_group": "Immm", "property": "Mössbauer parameters", "of": {"nucleus": "121Sb"}, "method": {"name": "r²SCAN", "program": "dft", "known_error": "In our tests its isomer shifts missed 16 measured ones by 0.5 mm/s on average, and its quadrupole couplings missed 83 measured ones of various elements, three of them Sb's, by 10% in the median."}, "notes": ["The parameters are for atoms at rest. Velocities are for the γ ray of 37.13 keV. The coupling is eQVzz, for the ground level's tabulated quadrupole moment Q of −543 mb (Stone, IAEA, INDC(NDS)-0833, 2021).", "The isomer shift is against InSb, from the density at the nucleus by a straight line that is fitted to the measured shifts of 16 sites. In our tests that line put InSb itself at +0.47 mm/s, and not at zero. How well it ranks similar crystals hasn't been tested.", "Spin–orbit coupling is left out, which can move the gradients at and beside Sb. In our tests it moved some heavy elements' by next to nothing, and Bi's in Bi₂Se₃ by over half."], "structure": {"cell": {"a": 4.302, "b": 10.693, "c": 13.044}, "sites": [["Sr", "2a", 0, 0, 0], ["Sr", "4i", 0, 0, 0.3388], ["Ni", "4h", 0, 0.2336, 0.5], ["Ni", "8l", 0, 0.2592, 0.1488], ["Sb", "8l", 0, 0.3555, 0.3292], ["As", "4g", 0, 0.3692, 0]], "relaxed_in": "r²SCAN", "starting_structure": "a calculated one, made by putting other elements into a structure from the Materials Project or the Crystallography Open Database and relaxing it with the learned potential PET-OMat"}, "values": {"sites": {"Sb": {"isomer_shift_mm_per_s": 1.02, "quadrupole_coupling_mm_per_s": -9.95, "Vzz_1e21_V_per_m2": 22.7, "asymmetry": 0.15, "Vzz_axis": "at 62° to its shortest bond (to Ni)"}}}, "ground_state": {"method": "r²SCAN", "program": "dft", "energy_above_hull_meV_per_atom": 25, "magnetic_order": "none"}, "notes_on_the_results": {"notes": ["By Löwdin's projections, Sb's valence shell holds 1.56 s and 3.66 p electrons, of which the p orbital along the axis of Vzz holds 1.07 electrons, and the two across it 1.30 each on average. These counts move charge from anions to cations, so they compare only between sites with like neighbours, and to about 0.03 electron. In our tests such counts followed large changes of a gradient, but not always those of about 10%. In a few test crystals an s electron was worth about −19 mm/s of shift, and a p electron +1."]}, "run_times": {"this_property": ["r²SCAN single point with electric field gradients, 2 runs (15 atoms): 16 s (288 k-points) and 27 s (648 k-points) on 16 vCPUs (AMD EPYC).", "r²SCAN single point (15 atoms, 288 k-points): 22 s on 16 vCPUs (AMD EPYC).", "Together these used 17 vCPU-minutes."]}}